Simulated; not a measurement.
{"formula": "Rb2PbGeI6", "space_group": "Fm-3m", "property": "electric field gradients and quadrupole couplings", "method": {"name": "r²SCAN+rVV10", "program": "dft", "known_error": "In our tests on 74 crystals, 83 quadrupole couplings of various elements lay typically 10% from the measured ones, and within 25% four times in five, though small ones can be far off."}, "notes": ["The gradients are for atoms at rest. Vzz is the tensor's principal value of largest size. A coupling is the size of eQVzz/h, for the isotope's tabulated quadrupole moment Q (Stone, IAEA, INDC(NDS)-0833, 2021).", "Spin–orbit coupling is left out, which can move the gradients at and beside Pb and I. In our tests it moved some heavy elements' by next to nothing, and Bi's in Bi₂Se₃ by over half.", "The remaining notes are on the crystal's structure and ground state.", "The ground state's two gaps alone don't show whether spin–orbit coupling has inverted the bands.", "Without spin–orbit coupling, the gap in r²SCAN+rVV10 of a compound of Pb, Bi or Po can be far wider than the real one, as it is in PbTe and Bi₂Te₃.", "With spin–orbit coupling a gap in r²SCAN+rVV10 is usually too narrow, unless the bands are inverted, so it needn't be nearer the real one than the gap without."], "structure": {"cell": {"a": 12.101}, "sites": [["Rb", "8c", 0.25, 0.25, 0.25], ["Pb", "4a", 0, 0, 0], ["Ge", "4b", 0.5, 0.5, 0.5], ["I", "24e", 0.2581, 0, 0]], "relaxed_in": "r²SCAN+rVV10", "starting_structure": "a calculated one from the Alexandria database"}, "values": {"sites": {"Rb": {"Vzz_1e21_V_per_m2": 0.0}, "Pb": {"Vzz_1e21_V_per_m2": 0.0}, "Ge": {"Vzz_1e21_V_per_m2": 0.0}, "I": {"Vzz_1e21_V_per_m2": 40.2, "asymmetry": 0.0, "Vzz_axis": "along ⟨100⟩ (along its bonds to Ge and Pb)", "isotope": "127I", "quadrupole_coupling_size_MHz": 669, "highest_NQR_line_MHz": 201}}}, "ground_state": {"method": "r²SCAN+rVV10", "program": "dft", "energy_above_hull_meV_per_atom": 71, "magnetic_order": "none"}, "notes_on_the_results": {"notes": ["Among the atoms of I, Vzz lies along 3 different directions.", "By Löwdin's projections, I's p orbital along the axis of Vzz holds 1.54 electrons, and the two across it 1.92 each on average. These counts move charge from anions to cations, so they compare only between sites with like neighbours, and to about 0.03 electron. In our tests such counts followed large changes of a gradient, but not always those of about 10%."]}, "run_times": {"this_property": ["r²SCAN+rVV10 single point with electric field gradients (10 atoms, 5×5×5 k-mesh): 28 s on 4 vCPUs (Intel Xeon).", "r²SCAN+rVV10 single point (10 atoms, 5×5×5 k-mesh): 51 s on 4 vCPUs (Intel Xeon).", "Together these used 5.3 vCPU-minutes."]}}